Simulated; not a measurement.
{"formula": "Sn3N4", "space_group": "Fd-3m", "property": "relaxed structure and ground state", "method": {"name": "PBE0", "program": "dft", "in_general": "The crystal is relaxed with density functional theory in a plane-wave PAW code, using PBE0, a hybrid functional with a quarter of exact exchange, with spin. DFT starts from a learned potential's guess (PET-MAD or PET-OMat) where that lies near the starting structure, and from the starting structure too where the guess goes far. A few collinear magnetic orders are tried wherever a moment survives, and the relaxation keeps the starting symmetry unless such an order lowers it. All this is at 0 K, for perfectly ordered crystals, without zero-point energy, spin–orbit coupling, a Hubbard U or long-range dispersion forces. Here r²SCAN relaxes each crystal first and searches its magnetic orders. PBE0 then relaxes it again on a coarser k-mesh, and its energy is corrected to the usual mesh by the change that r²SCAN shows between the two. In HSE06, where we tested it, that leaves an error of about 2 meV per atom in an insulator, and up to 20 in a metal. Where both functionals give a crystal no moments and a gap of over 0.15 eV, and r²SCAN shows that the coarser mesh displaces its structure, that is corrected in the same way.", "caveats": ["Here k is in the reciprocal axes of the conventional cell. PBE0 is meant for wide gaps. In our tests, those that it put under 5 eV were 0.5 eV too wide on average, though ZnO's and AgCl's were a little too narrow."]}, "structure": {"origin_choice": 2, "cell": {"a": 8.996}, "sites": [["Sn", "8a", 0.125, 0.125, 0.125], ["Sn", "16d", 0.5, 0.5, 0.5], ["N", "32e", 0.2588, 0.2588, 0.2588]], "relaxed_in": "PBE0", "starting_structure": "a calculated one from the Materials Project", "before_relaxation": {"space_group": "Fd-3m", "origin_choice": 2, "cell": {"a": 9.048}, "sites": [["Sn", "8a", 0.125, 0.125, 0.125], ["Sn", "16d", 0.5, 0.5, 0.5], ["N", "32e", 0.259, 0.259, 0.259]]}}, "values": {"volume_Å3_per_atom": 13.0, "density_g_per_cm3": 7.52, "formation_energy_eV_per_atom": 0.224, "band_gap_eV": 2.44, "least_direct_gap_eV": 2.44, "magnetic_order": "none"}, "notes_on_the_results": {"notes": ["Relaxed Sn₃N₄: space group Fd-3m, 14 atoms in the primitive cell, 13.00 Å³ per atom, 7.52 g/cm³", "Neighbours: Sn1 has 4 N at 2.09 Å [SnN₄ tetrahedron]. Sn2 has 6 N at 2.17 Å [SnN₆ octahedron, angles 86 to 94°]. N has 4 Sn (1 at 2.09 and 3 at 2.17 Å). The shortest Sn–Sn distance is 3.18 Å.", "Formation energy: 0.224 eV per atom, from grey Sn (space group Fd-3m) and N₂ molecules.", "Magnetism: no moments.", "r²SCAN had relaxed the crystal to 13.18 Å³ per atom.", "Band gap (PBE0): 2.44 eV, direct, at Γ. The valence bands are as high at a point near k = (0.56, 0.56, 0), to within 0.01 eV. On this structure r²SCAN's gap is 1.05 eV, and direct. Here k is in the reciprocal axes of the conventional cell. PBE0 is meant for wide gaps. In our tests, those that it put under 5 eV were 0.5 eV too wide on average, though ZnO's and AgCl's were a little too narrow."]}, "run_times": {"this_calculation": ["r²SCAN single point, 4 runs (14 atoms): from 3 s (4×4×4 k-mesh) to 9 s (6×6×6 k-mesh) on 4 vCPUs (AMD EPYC), summing to 23 s.", "r²SCAN relaxation (14 atoms, 5×5×5 k-mesh, 2 steps): 5 s on 4 vCPUs (AMD EPYC).", "PBE0 relaxation (14 atoms, 4×4×4 k-mesh, 5 steps): 29 s on 16 vCPUs (AMD EPYC).", "r²SCAN single point with band energies, 2 runs (14 atoms, 4×4×4 k-mesh): 4 s (bands at 9 k-points) and 5 s (bands at 32 k-points) on 4 vCPUs (AMD EPYC).", "PBE0 single point with band energies (14 atoms, 5×5×5 k-mesh, bands at 1 k-point): 20 s on 16 vCPUs (AMD EPYC).", "Together these used 16 vCPU-minutes."]}}